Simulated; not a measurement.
{"formula": "SrMnFeP2", "space_group": "I-4m2", "property": "electric field gradients and quadrupole couplings", "method": {"name": "r²SCAN", "program": "dft", "known_error": "In our tests on 74 crystals, none a known magnet or with a U, 83 quadrupole couplings lay typically 10% from the measured ones, but small ones can be far off, and in four salts with nearly degenerate d orbitals Fe's Mössbauer splittings were mostly 1.6 to 3 times too large."}, "notes": ["The gradients are for atoms at rest. Vzz is the tensor's principal value of largest size. A coupling is the size of eQVzz/h, for the isotope's tabulated quadrupole moment Q (Stone, IAEA, INDC(NDS)-0833, 2021).", "The gradients are those of the magnetic state, whose order, uneven filling of the orbitals or slight distortion can give a site a gradient or an asymmetry that the structure's symmetry forbids. Where it makes a site's atoms differ, the largest is given. An NQR line leaves out the hyperfine field of that order, which would split it.", "The remaining notes are on the crystal's structure and ground state.", "r²SCAN puts the magnetic metals Cr, Fe and Co too low in energy beside many of their compounds, so one that has been made can seem unstable, most of all where that element is among its competing phases.", "r²SCAN can give a metal moments that are too large, or that the real one lacks, and can choose the wrong order."], "caution": "Some of these results are doubtful; see the notes after them.", "values": {"sites": {"Sr": {"Vzz_1e21_V_per_m2": -2.07, "asymmetry": 0.0, "isotope": "87Sr", "quadrupole_coupling_size_MHz": 15.2, "highest_NQR_line_MHz": 2.54}, "Mn": {"Vzz_1e21_V_per_m2": 3.56, "asymmetry": 0.0, "Vzz_axis": "along c", "isotope": "55Mn", "quadrupole_coupling_size_MHz": 28.4, "highest_NQR_line_MHz": 8.51}, "Fe": {"Vzz_1e21_V_per_m2": 1.5, "asymmetry": 0.0}, "P": {"Vzz_1e21_V_per_m2": 0.85, "asymmetry": 0.21}}}, "structure": {"cell": {"a": 3.915, "c": 12.118}, "sites": [["Sr", "2a", 0, 0, 0], ["Mn", "2c", 0, 0.5, 0.25], ["Fe", "2d", 0, 0.5, 0.75], ["P", "4e", 0, 0, 0.3562]], "relaxed_in": "r²SCAN", "starting_structure": "a calculated one from the Open Quantum Materials Database"}, "ground_state": {"method": "r²SCAN", "program": "dft", "energy_above_hull_meV_per_atom": 53, "magnetic_order": "ferrimagnetic"}, "notes_on_the_results": {"notes": ["By Löwdin's projections, Mn's d orbitals hold 5.66 electrons, and dxy + dx²−y² − (dxz + dyz)/2 − dz² is +0.05, with z along the axis of Vzz. These counts move charge from anions to cations, so they compare only between sites with like neighbours, and to about 0.03 electron. A positive imbalance makes Vzz more positive, but uneven p orbitals, which aren't counted, often outweigh it.", "At Sr, Fe and P, a coarser mesh of k-points may change the gradient by up to a quarter, or by 0.04 × 10²¹ V/m² where it is small."]}, "run_times": {"this_property": ["r²SCAN single point with electric field gradients (5 atoms, 4,608 k-points, spin-polarised): 50 s on 16 vCPUs (AMD EPYC).", "r²SCAN single point with electric field gradients (5 atoms, 2,048 k-points, spin-polarised): 1.8 min on 4 vCPUs (AMD EPYC).", "r²SCAN single point (5 atoms, 1,176 k-points, spin-polarised): 74 s on 4 vCPUs (AMD EPYC).", "Together these used 25 vCPU-minutes."]}}